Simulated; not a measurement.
{"series": "On surfaces of ZrF₄, a metal atom takes 3 I in exchange for the surface's halide", "what_changes": "the face or the site", "about": "These values are gathered from the members' own records, and the series may have further members that aren't given here. A pair of members is compared in the methods that have both. The methods disagree on it if two put it in opposite orders, each by more than any stated margin, and it's otherwise too close to tell if one is within that margin. Signs are counted likewise. A percentage is null where the mean size is within the margin. Agreement between methods doesn't show that they're right.", "quantities": [{"quantity": "the energy to take up the last ligand from its acid, in eV", "methods_and_checks": ["A model of a step in thermal atomic layer etching. Materials and reagents are varied systematically, so this pair needn't be a known or workable etch. Each value is the energy of its equation's right side less the left, so a large positive one is a very unfavourable step. What isn't in square brackets is a gas. Each gas is the one written molecule, though some would condense or form dimers, as those of Al and Ga do strongly. Plane-wave PAW DFT, with no zero-point terms. Learned potentials proposed the structures, r²SCAN+rVV10 converged them, and any other method is a single point on those. RPBE has no dispersion term, so can put a state that dispersion binds, as it does a large adsorbed molecule, far too high. This sort missed our check against the temperatures at which chlorosilanes and TiCl₄ begin to etch fluoride powders, which tests only an order. Over 17 cases, the energy of an atom's whole removal from one flat face in r²SCAN+rVV10 put 28 of 38 like pairs (74%) in the measured order, where the mark was 75% and chance gives 50%. Those cases rest on seven slabs, and no other ligand or sort of surface was tested. With two or more ligands on the atom, one search alone can miss a far lower form. "], "members": [{"member": "amorphous ZrF₄", "note": "[Zr with 2 I] + HI → [Zr with 3 I] + HF. With 2 I, a form with a ligand on a neighbouring atom may lie lower. With 3 I, a form with a ligand on a neighbouring atom may lie lower. With 3 I, the Zr atom has moved 2.6 Å from its site. Its own record lists a doubt.", "r²SCAN+rVV10": 0.72, "HSE06-D3(BJ)": 0.51, "rev-vdW-DF2": 0.58, "RPBE": 0.38, "ωB97M-V": 0.82}, {"member": "β-ZrF₄(-111)", "note": "[Zr with 2 I] + HI → [Zr with 3 I] + HF. With 2 I, a form with a ligand on a neighbouring atom may lie lower. With 3 I, a form with a ligand on a neighbouring atom may lie lower.", "r²SCAN+rVV10": 0.61, "HSE06-D3(BJ)": 0.32, "rev-vdW-DF2": 0.6, "RPBE": 0.81, "ωB97M-V": 0.6}, {"member": "β-ZrF₄(100)", "note": "[Zr with 2 I] + HI → [Zr with 3 I] + HF. With 2 I, a form with a ligand on a neighbouring atom may lie lower. With 3 I, a form with a ligand on a neighbouring atom may lie lower. With 3 I, a ligand is mainly bonded to a neighbouring Zr atom.", "r²SCAN+rVV10": 0.96, "HSE06-D3(BJ)": 0.68, "RPBE": 1.18, "ωB97M-V": 0.93}, {"member": "β-ZrF₄(100) with one added ZrF₄ unit", "note": "[Zr with 2 I] + HI → [Zr with 3 I] + HF. It starts from a rebuilt surface, 0.06 eV below the prepared one in r²SCAN+rVV10, in which the Zr atom has 6 F as neighbours. HSE06-D3(BJ), rev-vdW-DF2 and above all RPBE put the prepared surface below the rebuilt one, which shifts their values wherever only one side is rebuilt. With 2 I, a form with a ligand on a neighbouring atom may lie lower. With 2 I, 1 of the surface's own F has gone to a new site, and that state's energy includes this, on which the methods can differ much. With 3 I, a form with a ligand on a neighbouring atom may lie lower. With 3 I, 1 of the surface's own F has gone to a new site, and that state's energy includes this, on which the methods can differ much.", "r²SCAN+rVV10": 0.52, "HSE06-D3(BJ)": 0.19, "ωB97M-V": 0.53}]}, {"quantity": "the energy for the atom to leave with its ligands, in eV", "methods_and_checks": ["A model of a step in thermal atomic layer etching. Materials and reagents are varied systematically, so this pair needn't be a known or workable etch. Each value is the energy of its equation's right side less the left, so a large positive one is a very unfavourable step. What isn't in square brackets is a gas. Each gas is the one written molecule, though some would condense or form dimers, as those of Al and Ga do strongly. Plane-wave PAW DFT, with no zero-point terms. Learned potentials proposed the structures, r²SCAN+rVV10 converged them, and any other method is a single point on those. RPBE has no dispersion term, so can put a state that dispersion binds, as it does a large adsorbed molecule, far too high. This sort missed our check against the temperatures at which chlorosilanes and TiCl₄ begin to etch fluoride powders, which tests only an order. Over 17 cases, the energy of an atom's whole removal from one flat face in r²SCAN+rVV10 put 28 of 38 like pairs (74%) in the measured order, where the mark was 75% and chance gives 50%. Those cases rest on seven slabs, and no other ligand or sort of surface was tested. With two or more ligands on the atom, one search alone can miss a far lower form. "], "members": [{"member": "amorphous ZrF₄", "note": "[Zr with 3 I] → [vacancy] + ZrFI₃. With 3 I, a form with a ligand on a neighbouring atom may lie lower. With 3 I, the Zr atom has moved 2.6 Å from its site. Its own record lists a doubt.", "r²SCAN+rVV10": 2.02, "HSE06-D3(BJ)": 2.19, "rev-vdW-DF2": 1.65, "ωB97M-V": 2.03}, {"member": "β-ZrF₄(-111)", "note": "[Zr with 3 I] → [vacancy] + ZrFI₃. With 3 I, a form with a ligand on a neighbouring atom may lie lower.", "r²SCAN+rVV10": 1.8, "HSE06-D3(BJ)": 1.91, "rev-vdW-DF2": 1.17, "RPBE": -0.88, "ωB97M-V": 1.88}, {"member": "β-ZrF₄(100)", "note": "[Zr with 3 I] → [vacancy] + ZrFI₃. With 3 I, a form with a ligand on a neighbouring atom may lie lower. With 3 I, a ligand is mainly bonded to a neighbouring Zr atom.", "r²SCAN+rVV10": 2.61, "HSE06-D3(BJ)": 2.57, "rev-vdW-DF2": 1.71, "RPBE": -1.08, "ωB97M-V": 2.82}, {"member": "β-ZrF₄(100) with one added ZrF₄ unit", "note": "[Zr with 3 I] → [vacancy] + ZrFI₃. It starts from a rebuilt surface, 0.06 eV below the prepared one in r²SCAN+rVV10, in which the Zr atom has 6 F as neighbours. HSE06-D3(BJ), rev-vdW-DF2 and above all RPBE put the prepared surface below the rebuilt one, which shifts their values wherever only one side is rebuilt. With 3 I, a form with a ligand on a neighbouring atom may lie lower. With 3 I, 1 of the surface's own F has gone to a new site, and that state's energy includes this, on which the methods can differ much.", "r²SCAN+rVV10": 1.82, "HSE06-D3(BJ)": 1.72, "rev-vdW-DF2": 1.23, "RPBE": -0.68, "ωB97M-V": 1.91}]}, {"quantity": "the energy of the whole removal from this site, in eV", "methods_and_checks": ["A model of a step in thermal atomic layer etching. Materials and reagents are varied systematically, so this pair needn't be a known or workable etch. Each value is the energy of its equation's right side less the left, so a large positive one is a very unfavourable step. What isn't in square brackets is a gas. Each gas is the one written molecule, though some would condense or form dimers, as those of Al and Ga do strongly. Plane-wave PAW DFT, with no zero-point terms. Learned potentials proposed the structures, r²SCAN+rVV10 converged them, and any other method is a single point on those. RPBE has no dispersion term, so can put a state that dispersion binds, as it does a large adsorbed molecule, far too high. This sort missed our check against the temperatures at which chlorosilanes and TiCl₄ begin to etch fluoride powders, which tests only an order. Over 17 cases, the energy of an atom's whole removal from one flat face in r²SCAN+rVV10 put 28 of 38 like pairs (74%) in the measured order, where the mark was 75% and chance gives 50%. Those cases rest on seven slabs, and no other ligand or sort of surface was tested. With two or more ligands on the atom, one search alone can miss a far lower form. "], "members": [{"member": "amorphous ZrF₄", "note": "[surface] + 3 HI → [vacancy] + ZrFI₃ + 3 HF. Its own record lists a doubt.", "r²SCAN+rVV10": 3.86, "HSE06-D3(BJ)": 3.35, "rev-vdW-DF2": 3.43, "ωB97M-V": 4.03}, {"member": "β-ZrF₄(-111)", "note": "[surface] + 3 HI → [vacancy] + ZrFI₃ + 3 HF.", "r²SCAN+rVV10": 3.63, "HSE06-D3(BJ)": 3.03, "rev-vdW-DF2": 3.06, "RPBE": 1.59, "ωB97M-V": 3.8}, {"member": "β-ZrF₄(100)", "note": "[surface] + 3 HI → [vacancy] + ZrFI₃ + 3 HF.", "r²SCAN+rVV10": 4.33, "HSE06-D3(BJ)": 3.71, "rev-vdW-DF2": 3.6, "RPBE": 1.72, "ωB97M-V": 4.55}, {"member": "β-ZrF₄(100) with one added ZrF₄ unit", "note": "[surface] + 3 HI → [vacancy] + ZrFI₃ + 3 HF. It starts from a rebuilt surface, 0.06 eV below the prepared one in r²SCAN+rVV10, in which the Zr atom has 6 F as neighbours. HSE06-D3(BJ), rev-vdW-DF2 and above all RPBE put the prepared surface below the rebuilt one, which shifts their values wherever only one side is rebuilt.", "r²SCAN+rVV10": 2.98, "HSE06-D3(BJ)": 2.15, "rev-vdW-DF2": 2.25, "RPBE": 0.2, "ωB97M-V": 3.18}]}, {"quantity": "the energy to take up the last ligand from another reagent, in eV", "methods_and_checks": ["A model of a step in thermal atomic layer etching. Materials and reagents are varied systematically, so this pair needn't be a known or workable etch. Each value is the energy of its equation's right side less the left, so a large positive one is a very unfavourable step. What isn't in square brackets is a gas. Each gas is the one written molecule, though some would condense or form dimers, as those of Al and Ga do strongly. Plane-wave PAW DFT, with no zero-point terms. Learned potentials proposed the structures, r²SCAN+rVV10 converged them, and any other method is a single point on those. RPBE has no dispersion term, so can put a state that dispersion binds, as it does a large adsorbed molecule, far too high. This sort missed our check against the temperatures at which chlorosilanes and TiCl₄ begin to etch fluoride powders, which tests only an order. Over 17 cases, the energy of an atom's whole removal from one flat face in r²SCAN+rVV10 put 28 of 38 like pairs (74%) in the measured order, where the mark was 75% and chance gives 50%. Those cases rest on seven slabs, and no other ligand or sort of surface was tested. With two or more ligands on the atom, one search alone can miss a far lower form. "], "members": [{"member": "amorphous ZrF₄", "note": "[Zr with 2 I] + SiI₄ → [Zr with 3 I] + SiFI₃. With 2 I, a form with a ligand on a neighbouring atom may lie lower. With 3 I, a form with a ligand on a neighbouring atom may lie lower. With 3 I, the Zr atom has moved 2.6 Å from its site. Its own record lists a doubt.", "r²SCAN+rVV10": 0.14, "HSE06-D3(BJ)": 0.13, "rev-vdW-DF2": 0.08, "RPBE": -0.1, "ωB97M-V": 0.24}, {"member": "β-ZrF₄(-111)", "note": "[Zr with 2 I] + SiI₄ → [Zr with 3 I] + SiFI₃. With 2 I, a form with a ligand on a neighbouring atom may lie lower. With 3 I, a form with a ligand on a neighbouring atom may lie lower.", "r²SCAN+rVV10": 0.04, "HSE06-D3(BJ)": -0.05, "rev-vdW-DF2": 0.1, "RPBE": 0.33, "ωB97M-V": 0.02}, {"member": "β-ZrF₄(100)", "note": "[Zr with 2 I] + SiI₄ → [Zr with 3 I] + SiFI₃. With 2 I, a form with a ligand on a neighbouring atom may lie lower. With 3 I, a form with a ligand on a neighbouring atom may lie lower. With 3 I, a ligand is mainly bonded to a neighbouring Zr atom.", "HSE06-D3(BJ)": 0.3, "rev-vdW-DF2": 0.45, "RPBE": 0.7, "ωB97M-V": 0.36}, {"member": "β-ZrF₄(100) with one added ZrF₄ unit", "note": "[Zr with 2 I] + SiI₄ → [Zr with 3 I] + SiFI₃. It starts from a rebuilt surface, 0.06 eV below the prepared one in r²SCAN+rVV10, in which the Zr atom has 6 F as neighbours. HSE06-D3(BJ), rev-vdW-DF2 and above all RPBE put the prepared surface below the rebuilt one, which shifts their values wherever only one side is rebuilt. With 2 I, a form with a ligand on a neighbouring atom may lie lower. With 2 I, 1 of the surface's own F has gone to a new site, and that state's energy includes this, on which the methods can differ much. With 3 I, a form with a ligand on a neighbouring atom may lie lower. With 3 I, 1 of the surface's own F has gone to a new site, and that state's energy includes this, on which the methods can differ much.", "r²SCAN+rVV10": -0.05, "HSE06-D3(BJ)": -0.19, "rev-vdW-DF2": -0.11, "ωB97M-V": -0.04}]}, {"quantity": "the energy of the whole removal from this site by that reagent, in eV", "methods_and_checks": ["A model of a step in thermal atomic layer etching. Materials and reagents are varied systematically, so this pair needn't be a known or workable etch. Each value is the energy of its equation's right side less the left, so a large positive one is a very unfavourable step. What isn't in square brackets is a gas. Each gas is the one written molecule, though some would condense or form dimers, as those of Al and Ga do strongly. Plane-wave PAW DFT, with no zero-point terms. Learned potentials proposed the structures, r²SCAN+rVV10 converged them, and any other method is a single point on those. RPBE has no dispersion term, so can put a state that dispersion binds, as it does a large adsorbed molecule, far too high. This sort missed our check against the temperatures at which chlorosilanes and TiCl₄ begin to etch fluoride powders, which tests only an order. Over 17 cases, the energy of an atom's whole removal from one flat face in r²SCAN+rVV10 put 28 of 38 like pairs (74%) in the measured order, where the mark was 75% and chance gives 50%. Those cases rest on seven slabs, and no other ligand or sort of surface was tested. With two or more ligands on the atom, one search alone can miss a far lower form. "], "members": [{"member": "amorphous ZrF₄", "note": "[surface] + 3 SiI₄ → [vacancy] + ZrFI₃ + 3 SiFI₃. Its own record lists a doubt.", "r²SCAN+rVV10": 2.14, "HSE06-D3(BJ)": 2.23, "rev-vdW-DF2": 1.92, "ωB97M-V": 2.31}, {"member": "β-ZrF₄(-111)", "note": "[surface] + 3 SiI₄ → [vacancy] + ZrFI₃ + 3 SiFI₃.", "r²SCAN+rVV10": 1.91, "HSE06-D3(BJ)": 1.91, "rev-vdW-DF2": 1.56, "RPBE": 0.14, "ωB97M-V": 2.08}, {"member": "β-ZrF₄(100)", "note": "[surface] + 3 SiI₄ → [vacancy] + ZrFI₃ + 3 SiFI₃.", "r²SCAN+rVV10": 2.62, "HSE06-D3(BJ)": 2.59, "rev-vdW-DF2": 2.1, "RPBE": 0.27, "ωB97M-V": 2.82}, {"member": "β-ZrF₄(100) with one added ZrF₄ unit", "note": "[surface] + 3 SiI₄ → [vacancy] + ZrFI₃ + 3 SiFI₃. It starts from a rebuilt surface, 0.06 eV below the prepared one in r²SCAN+rVV10, in which the Zr atom has 6 F as neighbours. HSE06-D3(BJ), rev-vdW-DF2 and above all RPBE put the prepared surface below the rebuilt one, which shifts their values wherever only one side is rebuilt.", "r²SCAN+rVV10": 1.27, "HSE06-D3(BJ)": 1.03, "ωB97M-V": 1.45}]}]}